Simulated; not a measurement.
{"formula": "C13H14ClN3O3", "space_group": "P-1", "property": "spin–orbit splittings at the band edges", "method": {"name": "r²SCAN with spin–orbit coupling", "program": "dft", "known_error": "In our tests on 11 semiconductors with no atom heavier than tellurium, r²SCAN's split-off energies were typically 5% under the measured ones (in Carrier and Wei, arXiv:cond-mat/0403409), while its gaps are usually too narrow, and its spin splittings have had only one test against measurement (Sakano et al., arXiv:1205.3005)."}, "notes": ["The bands, and so the gap, were made self-consistent with spin–orbit coupling, with no atom moved.", "The crystal has an inversion, which with time reversal keeps every level twofold, so no band's spins are split.", "Coordinates of k are in the reciprocal axes of the conventional cell.", "The remaining notes are on the crystal's structure and ground state.", "In a crystal of molecules, the gap in r²SCAN+rVV10 was typically 35 to 45% narrower than by G₀W₀ in our tests."], "structure": {"cell": {"a": 7.16, "b": 8.842, "c": 11.021, "alpha": 104.45, "beta": 99.45, "gamma": 95.92}, "sites": [["C", "2i", 0.0114, 0.2652, 0.3043], ["C", "2i", 0.0755, 0.003, 0.2894], ["C", "2i", 0.0901, 0.9779, 0.1614], ["C", "2i", 0.1043, 0.8841, 0.3511], ["C", "2i", 0.1348, 0.8348, 0.0962], ["C", "2i", 0.1509, 0.7435, 0.2854], ["C", "2i", 0.1664, 0.7165, 0.1571], ["C", "2i", 0.2228, 0.5663, 0.0923], ["C", "2i", 0.3029, 0.3908, 0.6692], ["C", "2i", 0.3374, 0.2572, 0.7257], ["C", "2i", 0.3723, 0.1143, 0.6513], ["C", "2i", 0.3815, 0.1647, 0.9045], ["C", "2i", 0.4076, 0.0018, 0.716], ["H", "2i", 0.0136, 0.6374, 0.6205], ["H", "2i", 0.0715, 0.0695, 0.1132], ["H", "2i", 0.1135, 0.7674, 0.774], ["H", "2i", 0.0901, 0.9045, 0.45], ["H", "2i", 0.1389, 0.3003, 0.2696], ["H", "2i", 0.1502, 0.8153, -0.0024], ["H", "2i", 0.1773, 0.6518, 0.3327], ["H", "2i", 0.2071, 0.4618, 0.7173], ["H", "2i", 0.2442, 0.3474, 0.567], ["H", "2i", 0.2726, 0.4437, 0.9312], ["H", "2i", 0.3623, 0.2956, 0.08], ["H", "2i", 0.3709, 0.094, 0.5505], ["H", "2i", 0.4397, 0.4672, 0.6841], ["H", "2i", 0.4468, 0.1123, 0.0744], ["O", "2i", 0.0356, 0.1388, 0.362], ["O", "2i", 0.2261, 0.5478, 0.9702], ["O", "2i", 0.2651, 0.4678, 0.1496], ["N", "2i", 0.3404, 0.2821, 0.8506], ["N", "2i", 0.3911, 0.19, 0.0294], ["N", "2i", 0.413, 0.0214, 0.8384], ["Cl", "2i", 0.4473, 0.8159, 0.632]], "relaxed_in": "r²SCAN+rVV10", "starting_structure": "a measured one from the Crystallography Open Database"}, "values": {"r²SCAN_gap_without_the_coupling_eV": 3.57, "r²SCAN_gap_with_the_coupling_eV": 3.57, "valence_top_at": "zone-boundary point k = (0, 0.5, −0.5)", "conduction_bottom_at": "near k = (0.12, −0.17, 0.46)", "valence_spin_splitting_meV": 0, "valence_spin_splitting_coefficient_α_eV_Å": 0, "conduction_spin_splitting_meV": 0, "conduction_spin_splitting_coefficient_α_eV_Å": 0}, "ground_state": {"method": "r²SCAN+rVV10", "program": "dft", "energy_above_hull_meV_per_atom": 218, "magnetic_order": "none"}, "notes_on_the_results": {"notes": ["Without the coupling, neither edge is a threefold level that lies clear of the other bands, so no split-off energy is given.", "The remaining notes are on the crystal's structure and ground state.", "Its volume ends 7% smaller than in the measured structure from which it began. The calculation leaves out thermal and zero-point expansion."]}, "run_times": {"this_property": ["r²SCAN single point, 2 runs (68 atoms): 21 s (18 k-points) and 61 s (72 k-points) on 16 vCPUs (Intel Xeon).", "r²SCAN single point with band energies, 2 runs (68 atoms, 18 k-points): 29 s (bands at 39 k-points) and 56 s (bands at 82 k-points) on 16 vCPUs (Intel Xeon).", "r²SCAN+SOC single point with band energies (68 atoms, 18 k-points, with a search for the band edges over many further k-points): 46 s on 16 vCPUs (Intel Xeon).", "Together these used 57 vCPU-minutes."]}}